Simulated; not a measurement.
{"material": "amorphous Si₀.₆Al₀.₄O₁.₈ on monolayer MoSe₂", "family": "amorphous insulators on monolayer channels", "design": {"channel": "MoSe2", "host": "Si", "guest": "Al", "share": 0.4, "nitrogen": 0}, "what": "one periodic stack of amorphous Si₀.₆Al₀.₄O₁.₈ and monolayer MoSe₂, with two interfaces", "formula": "Al20Mo12H8O94Se24Si30", "method": "A stack is periodic, with one perfect trigonal prismatic sheet of 12 formula units between the two faces of a film of the insulator. The film was melted and quenched alone by the learned potential PET-MAD, with every mass set to 25 u, and four hydrogens on each face, which extra anions balance (two H₂O in an oxide). Restraints kept it within 21 Å, the anions apart, and each hydrogen on an anion near its face. That potential, with D3's dispersion, laid the sheet on the film and set the stack's height. Then r²SCAN+rVV10 relaxed its atoms for up to about eight steps at Γ, and r²SCAN at one other k-point lined up the sheet and the film's middle by the potentials at their atoms. The insulator's edges are medians over 6 cells of the glass alone, which PET-MAD quenched and r²SCAN relaxed. They are from PBE0 with 1/ε∞ of exact exchange, in one snapshot of PET-MAD's zero-point and 300 K vibrations. The sheet is cut from the 2H crystal, as r²SCAN+rVV10 relaxes that. Its edges are the free sheet's in HSE06, each moved as spin–orbit coupling moves r²SCAN's. The code is our DFT code, but for the crystal, the spin–orbit shifts and the glass's ε∞, which are VASP's.", "check_against_measurements": {"summary": "This method failed its check, against 20 barriers for holes by photoemission on MoS₂ and WS₂ of one or more layers. A change of insulator was 1.31 eV off (root mean square), where 0.5 was allowed and predicting no change gives 1.28. The values were 1.0 eV off, and the worst, one each of TiO₂ and ZnO, 2.5 eV. Three changes of channel on silica were 0.95 eV off, against 0.57. Six conduction edges by internal photoemission were from 0.4 eV too low to 1.4 eV too high. These figures are from before hydrogen was tethered to the anions in the melt. The channel's gap, which the barrier for electrons subtracts, is unchecked, as are the density, the permittivity and the bonds.", "properties": {}}, "caveats": ["The barriers rest on the dipoles of the film's faces, which the potential and the assumed amount of hydrogen set, and the standard errors leave that out. The potential feels no long-range field, and nothing keeps a film unpolarised. So a stack's barriers are for the film's middle, between faces whose own can differ by 2 eV. An insulator that is grown on a sheet may meet it quite differently, and its screening of the sheet's gap isn't included.", "A stack has a gap if r²SCAN gives it over 0.3 eV at its one k-point. The others are averaged in, and the mean is unsound if they are the majority.", "By our own rule, a cell is partly crystallised if its cations' strongest Bragg peak is over half a perfect crystal's. Glassy ones have 0.15 to 0.4 of it, and some lie between.", "The hybrid's gaps of these glasses can miss those of real films by about 2 eV either way. Silica's is 9.9 eV against a measured 8.9 (Afanas'ev and Stesmans, 2000).", "The quick quench leaves defects in some films, such as molecules of water, or silicon with under four anions."], "this_stack": {"electron_barrier_ev": 1.13, "hole_barrier_ev": 5.781, "r2scan_gap_at_one_k_point_ev": 2.002}, "mean_of_all_stacks": {"electron_barrier_ev": 2.117, "hole_barrier_ev": 4.793, "percent_with_a_gap": 100.0}, "partly_crystallised": false, "strongest_bragg_peak_of_the_cations": 0.198, "closest_pair_across_without_hydrogen": {"atoms": "Se–O", "angstrom": 3.02}, "hydrogens_on_no_anion": 0, "oxygens_with_two_or_more_hydrogens": 1, "silicons_with_under_four_anions": 0, "quench_ps": 13.8, "structure_from_learned_potential": {"lattice_angstrom": [[11.46, 0.0, 0.0], [-5.73, 9.924, 0.0], [0.0, 0.0, 26.942]], "sites_fractional": [["Mo", 0.1675, 0.6686, 0.0641], ["Se", 0.8338, 0.3337, 0.0022], ["Se", 0.8345, 0.3349, 0.124], ["Mo", 0.3342, 0.0016, 0.0642], ["Se", 0.0011, 0.6696, 0.0024], ["Se", 0.9995, 0.6669, 0.1252], ["Mo", 0.1684, 0.1697, 0.064], ["Se", 0.8323, 0.8363, 0.0052], ["Se", 0.8343, 0.8339, 0.1272], ["Mo", 0.3352, 0.5023, 0.0645], ["Se", 0.9998, 0.1667, 0.0033], ["Se", 0.0032, 0.1706, 0.1263], ["Mo", 0.5008, 0.8339, 0.0651], ["Se", 0.1685, 0.5022, 0.0026], ["Se", 0.1674, 0.5022, 0.1255], ["Mo", 0.5006, 0.3351, 0.064], ["Se", 0.167, 0.0014, 0.0028], ["Se", 0.1672, 0.003, 0.1249], ["Mo", 0.6665, 0.6679, 0.0654], ["Se", 0.3345, 0.3358, 0.0025], ["Se", 0.3349, 0.3358, 0.1256], ["Mo", 0.8345, 0.0018, 0.0664], ["Se", 0.5016, 0.6688, 0.0032], ["Se", 0.5001, 0.6677, 0.1267], ["Mo", 0.6667, 0.1669, 0.0642], ["Se", 0.3354, 0.8353, 0.0029], ["Se", 0.3333, 0.8345, 0.1256], ["Mo", 0.8335, 0.5016, 0.0634], ["Se", 0.5005, 0.1678, 0.0025], ["Se", 0.5008, 0.1686, 0.1257], ["Mo", 0.0001, 0.8349, 0.0647], ["Se", 0.6665, 0.5027, 0.0026], ["Se", 0.6676, 0.5003, 0.1255], ["Mo", 0.0017, 0.3348, 0.0638], ["Se", 0.6689, 0.9999, 0.0048], ["Se", 0.6663, 0.0014, 0.1269], ["O", 0.4217, 0.7862, 0.8711], ["Al", 0.2289, 0.0253, 0.5487], ["O", 0.6346, 0.4013, 0.3805], ["O", 0.1136, 0.9407, 0.6014], ["O", 0.621, 0.2478, 0.2986], ["O", 0.8681, 0.8209, 0.3641], ["O", 0.3428, 0.0471, 0.7877], ["O", 0.1445, 0.2875, 0.8588], ["O", 0.0761, 0.2711, 0.4885], ["O", 0.909, 0.8213, 0.9025], ["O", 0.8227, 0.8569, 0.7271], ["O", 0.2294, 0.5251, 0.4416], ["O", 0.4452, 0.5334, 0.4133], ["O", 0.7491, 0.3711, 0.4617], ["Al", 0.3151, 0.3072, 0.7228], ["Si", 0.4449, 0.165, 0.6816], ["O", 0.1089, 0.3774, 0.6499], ["O", 0.0821, 0.9639, 0.7293], ["Si", 0.7072, 0.346, 0.3432], ["O", 0.1474, 0.5198, 0.7457], ["Si", 0.7938, 0.2757, 0.8003], ["O", 0.144, 0.9309, 0.86], ["Si", 0.4971, 0.948, 0.8697], ["Al", 0.9832, 0.1755, 0.8388], ["Si", 0.3139, 0.8101, 0.5619], ["O", 0.1029, 0.2013, 0.5841], ["Si", 0.7581, 0.2202, 0.5928], ["O", 0.926, 0.8359, 0.8057], ["O", 0.0445, 0.6091, 0.256], ["O", 0.3328, 0.2175, 0.8667], ["O", 0.3402, 0.4588, 0.6998], ["O", 0.6287, 0.7102, 0.6773], ["O", 0.9652, 0.0806, 0.7846], ["O", 0.5876, 0.8855, 0.52], ["Si", 0.2839, 0.3063, 0.8364], ["Al", 0.0347, 0.5955, 0.5347], ["Si", 0.8985, 0.5816, 0.6878], ["Si", 0.1972, 0.3096, 0.6291], ["Al", 0.0418, 0.7629, 0.6063], ["O", 0.0588, 0.4644, 0.5219], ["O", 0.0711, 0.0273, 0.3533], ["O", 0.1938, 0.2021, 0.6722], ["O", 0.8668, 0.2301, 0.8402], ["Al", 0.7245, 0.2233, 0.2591], ["O", 0.7318, 0.8515, 0.2655], ["O", 0.8772, 0.1956, 0.5696], ["Si", 0.0953, 0.4216, 0.4693], ["Si", 0.1478, 0.7676, 0.2676], ["Al", 0.4537, 0.3272, 0.5892], ["O", 0.9292, 0.8177, 0.4829], ["O", 0.9334, 0.9918, 0.6468], ["Si", 0.812, 0.2893, 0.4333], ["Si", 0.4681, 0.4997, 0.4698], ["O", 0.055, 0.6841, 0.4824], ["Si", 0.9739, 0.7289, 0.4472], ["O", 0.6363, 0.2203, 0.8135], ["O", 0.6883, 0.5458, 0.8315], ["O", 0.7808, 0.1619, 0.4673], ["O", 0.1644, 0.8504, 0.2158], ["O", 0.649, 0.022, 0.8935], ["O", 0.4493, 0.758, 0.4358], ["Si", 0.8829, 0.5142, 0.2616], ["O", 0.6732, 0.9752, 0.6984], ["O", 0.4119, 0.7062, 0.7513], ["O", 0.9065, 0.6181, 0.5718], ["Si", 0.9739, 0.9727, 0.4819], ["O", 0.8366, 0.6085, 0.4254], ["Si", 0.1128, 0.4931, 0.6854], ["Si", 0.7093, 0.9613, 0.2966], ["Al", 0.8361, 0.5581, 0.808], ["O", 0.4415, 0.8546, 0.6003], ["Al", 0.7266, 0.6783, 0.724], ["O", 0.4489, 0.2769, 0.7175], ["O", 0.6219, 0.0933, 0.5728], ["O", 0.9682, 0.6628, 0.8465], ["O", 0.2487, 0.2567, 0.7796], ["Al", 0.2283, 0.9441, 0.7415], ["O", 0.4152, 0.4637, 0.8352], ["O", 0.7554, 0.2591, 0.3774], ["O", 0.3107, 0.9376, 0.54], ["O", 0.4916, 0.223, 0.6276], ["O", 0.4195, 0.0251, 0.8826], ["Si", 0.362, 0.6137, 0.4056], ["O", 0.5069, 0.6314, 0.5047], ["O", 0.7866, 0.3665, 0.5772], ["O", 0.7202, 0.9392, 0.6052], ["O", 0.9313, 0.0211, 0.432], ["O", 0.2891, 0.8005, 0.2882], ["Al", 0.1057, 0.0205, 0.6628], ["O", 0.2424, 0.6464, 0.6727], ["O", 0.8052, 0.5878, 0.2377], ["Al", 0.2077, 0.2418, 0.522], ["O", 0.8408, 0.4765, 0.32], ["O", 0.2291, 0.794, 0.7489], ["O", 0.8938, 0.0415, 0.8868], ["Al", 0.3058, 0.0607, 0.8538], ["O", 0.793, 0.2051, 0.7468], ["Si", 0.952, 0.9463, 0.7644], ["O", 0.6153, 0.4592, 0.5736], ["O", 0.3374, 0.3752, 0.4924], ["O", 0.7653, 0.5148, 0.6524], ["O", 0.5958, 0.477, 0.4695], ["Si", 0.9951, 0.8112, 0.8551], ["O", 0.5612, 0.8959, 0.3188], ["Si", 0.7009, 0.4664, 0.434], ["Si", 0.2597, 0.6786, 0.7331], ["O", 0.5722, 0.5724, 0.7543], ["Al", 0.4855, 0.7755, 0.8127], ["Si", 0.593, 0.9393, 0.5758], ["O", 0.4532, 0.6883, 0.2518], ["O", 0.8337, 0.609, 0.7389], ["Si", 0.9153, 0.9817, 0.3717], ["Al", 0.5121, 0.0893, 0.7815], ["O", 0.1549, 0.712, 0.582], ["O", 0.8994, 0.0153, 0.5254], ["Si", 0.0282, 0.8654, 0.3534], ["O", 0.9689, 0.491, 0.6812], ["O", 0.9992, 0.7329, 0.6677], ["Al", 0.4083, 0.7541, 0.3028], ["Al", 0.9013, 0.167, 0.5045], ["O", 0.5251, 0.9507, 0.8053], ["Si", 0.5664, 0.569, 0.8173], ["O", 0.8653, 0.4329, 0.7914], ["O", 0.2926, 0.027, 0.6829], ["Al", 0.9145, 0.0644, 0.5909], ["O", 0.5975, 0.7215, 0.8258], ["Al", 0.4732, 0.6122, 0.7118], ["O", 0.8251, 0.0267, 0.3419], ["Si", 0.7573, 0.4869, 0.5923], ["O", 0.3267, 0.1969, 0.5531], ["O", 0.3454, 0.3917, 0.6062], ["O", 0.545, 0.1125, 0.7125], ["Si", 0.4704, 0.7479, 0.4942], ["O", 0.3346, 0.6348, 0.3506], ["O", 0.1321, 0.0591, 0.501], ["O", 0.7443, 0.0887, 0.2601], ["Al", 0.7496, 0.8947, 0.6695], ["O", 0.7634, 0.2117, 0.6522], ["O", 0.3295, 0.7154, 0.5218], ["Si", 0.6995, 0.124, 0.7015], ["O", 0.8364, 0.3736, 0.2324], ["O", 0.9751, 0.3821, 0.4299], ["O", 0.0758, 0.8222, 0.4038], ["O", 0.0642, 0.8122, 0.3052], ["H", 0.8069, 0.6615, 0.2556], ["H", 0.3978, 0.5954, 0.243], ["H", 0.2442, 0.9376, 0.216], ["H", 0.643, 0.7762, 0.2561], ["H", 0.9032, 0.9615, 0.8941], ["H", 0.703, 0.1159, 0.8833], ["H", 0.7979, 0.0143, 0.8904], ["H", 0.821, 0.7429, 0.9066]]}, "structure_after_r2scan": {"lattice_angstrom": [[11.46, 0.0, 0.0], [-5.73, 9.924, 0.0], [0.0, 0.0, 26.942]], "sites_fractional": [["Mo", 0.1661, 0.7252, 0.0649], ["Se", 0.8322, 0.3918, 0.0027], ["Se", 0.8334, 0.3949, 0.1255], ["Mo", 0.333, 0.0593, 0.0648], ["Se", 0.0002, 0.7251, 0.0032], ["Se", 0.9974, 0.7239, 0.126], ["Mo", 0.1662, 0.226, 0.0647], ["Se", 0.8322, 0.8931, 0.0036], ["Se", 0.8331, 0.8917, 0.1267], ["Mo", 0.3331, 0.5597, 0.0646], ["Se", 0.9992, 0.2258, 0.0031], ["Se", 0.0008, 0.2274, 0.1269], ["Mo", 0.5003, 0.8924, 0.0654], ["Se", 0.1664, 0.5592, 0.003], ["Se", 0.1663, 0.559, 0.1267], ["Mo", 0.4989, 0.3925, 0.0644], ["Se", 0.1668, 0.0595, 0.0029], ["Se", 0.1658, 0.059, 0.1264], ["Mo", 0.6654, 0.7258, 0.0647], ["Se", 0.3323, 0.3927, 0.0028], ["Se", 0.3329, 0.3929, 0.1263], ["Mo", 0.8341, 0.0603, 0.0657], ["Se", 0.4996, 0.7267, 0.0029], ["Se", 0.4997, 0.7253, 0.1268], ["Mo", 0.6658, 0.227, 0.0652], ["Se", 0.3336, 0.8921, 0.0035], ["Se", 0.3334, 0.8922, 0.1263], ["Mo", 0.8317, 0.5592, 0.0639], ["Se", 0.4994, 0.2257, 0.003], ["Se", 0.4987, 0.2266, 0.1267], ["Mo", 0.9999, 0.8923, 0.0646], ["Se", 0.665, 0.5595, 0.0024], ["Se", 0.6656, 0.5592, 0.126], ["Mo", 0.9998, 0.3928, 0.0646], ["Se", 0.6672, 0.0607, 0.0052], ["Se", 0.667, 0.0609, 0.1275], ["O", 0.4234, 0.7773, 0.8683], ["Al", 0.2371, 0.0152, 0.5491], ["O", 0.6428, 0.3886, 0.376], ["O", 0.1219, 0.9329, 0.6021], ["O", 0.6396, 0.2347, 0.2962], ["O", 0.8487, 0.783, 0.3735], ["O", 0.3718, 0.0614, 0.7837], ["O", 0.1517, 0.291, 0.8533], ["O", 0.0646, 0.2434, 0.487], ["O", 0.9836, 0.8643, 0.9005], ["O", 0.8214, 0.8513, 0.7263], ["O", 0.2064, 0.5009, 0.4419], ["O", 0.4244, 0.5157, 0.412], ["O", 0.6982, 0.3097, 0.4603], ["Al", 0.3208, 0.2997, 0.721], ["Si", 0.4419, 0.1515, 0.6806], ["O", 0.1145, 0.3717, 0.6495], ["O", 0.0775, 0.9526, 0.7307], ["Si", 0.7228, 0.3375, 0.3402], ["O", 0.1516, 0.5159, 0.7452], ["Si", 0.8029, 0.2753, 0.7967], ["O", 0.1595, 0.9246, 0.8259], ["Si", 0.4988, 0.9386, 0.8688], ["Al", 0.9903, 0.1772, 0.8356], ["Si", 0.3168, 0.7969, 0.5643], ["O", 0.1047, 0.1925, 0.5834], ["Si", 0.7635, 0.2066, 0.5867], ["O", 0.9106, 0.8331, 0.8073], ["O", 0.0515, 0.6026, 0.2507], ["O", 0.3227, 0.2014, 0.8674], ["O", 0.341, 0.4518, 0.7014], ["O", 0.6307, 0.7027, 0.6762], ["O", 0.9688, 0.0815, 0.7813], ["O", 0.5854, 0.8681, 0.5201], ["Si", 0.2878, 0.2976, 0.8346], ["Al", 0.0434, 0.5752, 0.5402], ["Si", 0.8986, 0.5718, 0.6867], ["Si", 0.1991, 0.2993, 0.6286], ["Al", 0.0448, 0.7545, 0.6062], ["O", 0.079, 0.4493, 0.5319], ["O", 0.0517, 0.9867, 0.359], ["O", 0.1931, 0.1923, 0.6723], ["O", 0.8733, 0.2283, 0.8365], ["Al", 0.7417, 0.1981, 0.2606], ["O", 0.7096, 0.8093, 0.2774], ["O", 0.8732, 0.1728, 0.5613], ["Si", 0.0853, 0.3991, 0.4762], ["Si", 0.1381, 0.7597, 0.2683], ["Al", 0.4542, 0.3129, 0.5881], ["O", 0.9325, 0.7887, 0.4863], ["O", 0.9367, 0.9813, 0.6458], ["Si", 0.7922, 0.2567, 0.4351], ["Si", 0.4547, 0.4811, 0.4671], ["O", 0.0598, 0.6563, 0.4862], ["Si", 0.9693, 0.6909, 0.4516], ["O", 0.6464, 0.2198, 0.8104], ["O", 0.6902, 0.5329, 0.8293], ["O", 0.7645, 0.1187, 0.4605], ["O", 0.1534, 0.8593, 0.2222], ["O", 0.648, 0.0102, 0.8945], ["O", 0.4303, 0.7376, 0.438], ["Si", 0.8954, 0.4883, 0.2576], ["O", 0.6802, 0.9715, 0.6972], ["O", 0.4162, 0.7004, 0.7508], ["O", 0.9115, 0.6047, 0.5731], ["Si", 0.9736, 0.942, 0.4857], ["O", 0.8277, 0.564, 0.4371], ["Si", 0.1202, 0.4892, 0.6848], ["Si", 0.6935, 0.9285, 0.3037], ["Al", 0.8394, 0.552, 0.8062], ["O", 0.4459, 0.8467, 0.6021], ["Al", 0.7287, 0.6734, 0.7236], ["O", 0.4577, 0.2766, 0.7117], ["O", 0.6215, 0.0817, 0.5698], ["O", 0.9734, 0.6643, 0.8424], ["O", 0.2596, 0.2418, 0.7782], ["Al", 0.2245, 0.9398, 0.7523], ["O", 0.4203, 0.4521, 0.8339], ["O", 0.7743, 0.2556, 0.3759], ["O", 0.3137, 0.9226, 0.5402], ["O", 0.4802, 0.1968, 0.6245], ["O", 0.4171, 0.0127, 0.88], ["Si", 0.3391, 0.595, 0.4069], ["O", 0.5082, 0.6162, 0.5019], ["O", 0.7934, 0.355, 0.5727], ["O", 0.7215, 0.9304, 0.6047], ["O", 0.9208, 0.9923, 0.4384], ["O", 0.2793, 0.7993, 0.2912], ["Al", 0.1126, 0.0093, 0.6646], ["O", 0.25, 0.643, 0.6727], ["O", 0.7965, 0.5293, 0.2281], ["Al", 0.201, 0.2236, 0.5209], ["O", 0.8546, 0.4683, 0.317], ["O", 0.2358, 0.7915, 0.7501], ["O", 0.9122, 0.0482, 0.8849], ["Al", 0.3197, 0.0604, 0.847], ["O", 0.7984, 0.2063, 0.7422], ["Si", 0.9487, 0.9422, 0.7637], ["O", 0.6179, 0.4422, 0.5725], ["O", 0.3239, 0.3651, 0.4933], ["O", 0.7654, 0.4936, 0.6516], ["O", 0.5713, 0.4432, 0.4639], ["Si", 0.0096, 0.8158, 0.8465], ["O", 0.5463, 0.8762, 0.3251], ["Si", 0.6822, 0.4286, 0.4337], ["Si", 0.2642, 0.6756, 0.7334], ["O", 0.5749, 0.5658, 0.7533], ["Al", 0.493, 0.7698, 0.8115], ["Si", 0.594, 0.9283, 0.5751], ["O", 0.4357, 0.6738, 0.2569], ["O", 0.8343, 0.6022, 0.7375], ["Si", 0.8983, 0.9449, 0.3779], ["Al", 0.5311, 0.0852, 0.7774], ["O", 0.1591, 0.7017, 0.5855], ["O", 0.899, 0.9857, 0.5282], ["Si", 0.0057, 0.8238, 0.3573], ["O", 0.9771, 0.4887, 0.6794], ["O", 0.9926, 0.7244, 0.6665], ["Al", 0.3904, 0.7426, 0.3062], ["Al", 0.8882, 0.121, 0.4953], ["O", 0.5364, 0.9461, 0.8044], ["Si", 0.5704, 0.56, 0.8164], ["O", 0.8761, 0.4329, 0.7881], ["O", 0.2876, 0.0184, 0.6877], ["Al", 0.9186, 0.0548, 0.59], ["O", 0.6012, 0.7121, 0.8252], ["Al", 0.4756, 0.6052, 0.711], ["O", 0.8074, 0.9914, 0.3501], ["Si", 0.761, 0.4718, 0.5912], ["O", 0.3277, 0.1876, 0.5503], ["O", 0.3496, 0.3788, 0.6077], ["O", 0.5524, 0.1067, 0.7083], ["Si", 0.4662, 0.73, 0.4949], ["O", 0.3086, 0.6212, 0.353], ["O", 0.1322, 0.0381, 0.5016], ["O", 0.7417, 0.0534, 0.2651], ["Al", 0.7528, 0.8875, 0.668], ["O", 0.7747, 0.2022, 0.6465], ["O", 0.3306, 0.6964, 0.5266], ["Si", 0.7073, 0.1208, 0.6968], ["O", 0.8686, 0.3441, 0.2365], ["O", 0.9483, 0.366, 0.4478], ["O", 0.0595, 0.7762, 0.4048], ["O", 0.0337, 0.7736, 0.3069], ["H", 0.7912, 0.6055, 0.2405], ["H", 0.3734, 0.5871, 0.2436], ["H", 0.2433, 0.9344, 0.2186], ["H", 0.6208, 0.7402, 0.2653], ["H", 0.9405, 0.9835, 0.8957], ["H", 0.6961, 0.1077, 0.8923], ["H", 0.815, 0.0102, 0.8897], ["H", 0.9151, 0.7946, 0.9214]]}, "definitions": "The barrier for holes is the channel's valence edge less the insulator's, and that for electrons is the insulator's conduction edge less the channel's. By our own rule, the glass's valence edge passes over one filled level for every 20 anions, which in oxides usually puts it 0.2 to 0.7 eV under the highest, and with nitrogen can put it further. Its conduction edge passes over up to as many empty levels that are spread over fewer than ten atoms.", "run_times": ["r²SCAN and HSE06 on the channel in our DFT code, 2 runs (3 to 12 atoms): 10 to 58 s each on 16 vCPUs (AMD EPYC).", "melt, quench and vibrations of the glass with PET-MAD, 6 runs (112 atoms): 2,626 to 3,510 s each on 4 vCPUs (AMD EPYC).", "r²SCAN relaxation of the glass in our DFT code, 6 runs (112 atoms): 91 to 248 s each on 16 vCPUs (AMD EPYC, Intel Xeon).", "levels of the glass in our DFT code, once with HSE06 and twice with dielectric-dependent PBE0, 6 runs (112 atoms): 170 to 353 s each on 16 vCPUs (AMD EPYC, Intel Xeon).", "melt and quench of the film with PET-MAD, 16 runs (152 atoms): 1,633 to 2,027 s each on 4 vCPUs (AMD EPYC).", "relaxation of the sheet on the film with PET-MAD and D3, 16 runs (188 atoms): 135 to 854 s each on 4 vCPUs (AMD EPYC, Intel Xeon).", "r²SCAN+rVV10 relaxation of the stack in our DFT code, 16 runs (188 atoms): 65 to 359 s each on 16 vCPUs (AMD EPYC, Intel Xeon)."]}